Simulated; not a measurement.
{"formula": "Mg2SnGeN4", "space_group": "Pmn2_1", "property": "doping limits", "method": {"name": "r²SCAN supercells of the charged native defects, at one k-point, corrected for their size, and set against HSE06's band edges", "program": "VASP 6.6.1, with our DFT code for the band edges and the permittivity, and pydefect 0.10.1 for the correction", "known_error": "Where two crystals' limits differed by 0.75 eV or more, the one with the lower value had reached the higher measured carrier density in 26 of 26 p-type pairs, mostly against three oxides, and 36 of 47 n-type ones, and in wide gaps the limits can be too hopeful by 0.7 eV or more."}, "notes": ["The limits are from vacancies of Mg, Sn, Ge and N; interstitial Mg, Sn, Ge and N; the antisites N on Mg, N on Ge, N on Sn, Mg on N, Ge on N, Ge on Mg, Sn on N, Sn on Mg, Mg on Ge, Mg on Sn, Ge on Sn and Sn on Ge. Net charges are in brackets, with any spin. With its electrons paired, each is taken at its usual charges, or, if it has none, at growing charges of both signs, up to one that is too great for it, and beyond 4 only as far as its ions' full charges lead. Unpaired electrons are tried where one of those states has a level for them. A listed state needn't be the defect's stable one anywhere in the gap, and at a high charge may include carriers that the host traps beside it. The supercell has 64 atoms, and its images lie 10.3 Å apart. There, at one mean-value k-point, away from Γ, VASP relaxed 218 defect structures with PBEsol, and then, with r²SCAN, each defect's best at each charge that it held. A relaxation stops, often at its first step in the second functional, once it is predicted to gain under 4 meV more in the first or 8 meV in the second, and that gain is counted. One that runs out of steps may have up to 50 meV left. The size correction (after Kumagai and Oba) uses a static permittivity of 7.9 to 9.9 by axis.", "A limit is the Fermi level at which the first of these native defects costs nothing, and says nothing of whether a dopant dissolves or is shallow.", "The remaining notes are on the crystal's structure and ground state.", "The gap in r²SCAN is typically 20 to 30% too narrow, by our tests."], "structure": {"cell": {"a": 6.532, "b": 5.856, "c": 5.329}, "sites": [["Mg", "4b", 0.249, 0.1658, 0], ["Sn", "2a", 0, 0.3462, 0.4962], ["Ge", "2a", 0, 0.6665, 0.9935], ["N", "2a", 0, 0.364, 0.1066], ["N", "2a", 0, 0.6693, 0.6445], ["N", "4b", 0.2337, 0.824, 0.1063]], "relaxed_in": "r²SCAN", "starting_structure": "a calculated one from the Alexandria database"}, "values": {"host_band_gap_eV": 2.73, "p_type_limit_above_valence_band_eV": 1.14, "n_type_limit_below_conduction_band_eV": -0.08, "growth_for_these_limits": "the one that needs the least gas"}, "ground_state": {"method": "r²SCAN", "program": "our DFT code", "energy_above_hull_meV_per_atom": 19, "magnetic_order": "none"}, "notes_on_the_results": {"notes": ["Aligned by the mean electrostatic potential, HSE06's valence-band top lies 0.59 eV below r²SCAN's, and its conduction-band bottom 0.17 eV above r²SCAN's, whose gap is 1.97 eV with the supercell's settings. These values leave out spin–orbit coupling, which hardly changes the ground state's gap. The chemical potentials are bounded by the crystal's competing phases, calculated in our DFT code with r²SCAN at 0 K, and by N₂ at 1000 K and 1 bar, with free energies from CODATA and the NIST-JANAF tables. Any lower form of its own formula is ignored. These energies put the crystal 19 meV per atom above its competing phases of other formulas, which is within the functional's error, so it is taken as level with them, which narrows the chemical potentials' range or fixes them.", "p-type limit: 1.14 eV, counted from the valence-band top into the gap. With the Fermi level there, Sn on Mg (2+) costs nothing. This is with chemical potentials, counted from the elements at 0 K, of −1.30 eV for Mg, 0.00 eV for Sn, −0.94 eV for Ge and −0.35 eV for N, in equilibrium with elemental Sn, solid MgGeN₂ from the Materials Project, solid MgSnN₂ from the Materials Project and solid Mg₃N₂ from the Materials Project. By these energies the crystal can't form from N₂ at 1000 K and 1 bar (−1.03 eV for N), so the growth that needs the least of that gas is taken, whether or not it is the best. For p-type doping it is usually the worst.", "In that growth, with the Fermi level at the valence-band top, the formation energies, in the order in which the donors would pin it, are −2.28 eV for Sn on Mg (2+), −2.01 eV for Ge on Mg (2+), −0.47 eV for interstitial Mg (2+), −0.63 eV for the N vacancy (3+), −0.32 eV for the N vacancy (2+, spin 1/2), −0.45 eV for Mg on N (3+), −0.49 eV for Sn on N (5+), −0.09 eV for the N vacancy (+), 0.10 eV for Sn on N (4+, spin 1/2), 0.15 eV for Mg on N (4+, spin 1/2), 0.49 eV for Ge on N (5+), 0.56 eV for Mg on N (5+), 0.84 eV for Ge on N (4+, spin 1/2), 1.24 eV for interstitial Sn (4+), 1.12 eV for Sn on N (3+), 1.49 eV for interstitial N (3+), 1.62 eV for Ge on N (3+), 2.37 eV for interstitial Ge (4+), 1.78 eV for interstitial Ge (3+, spin 1/2), 1.26 eV for Mg on N (2+, spin 1/2), 1.94 eV for interstitial Sn (3+, spin 1/2), 1.55 eV for interstitial N (2+, spin 1/2), 4.20 eV for N on Mg (4+, spin 1/2), 2.38 eV for interstitial Ge (2+), 4.03 eV for N on Mg (3+), 2.77 eV for Sn on N (2+, spin 1/2), 2.89 eV for Ge on N (2+, spin 1/2), 2.93 eV for interstitial Sn (2+), 3.96 eV for N on Sn (2+, spin 1/2), 2.17 eV for interstitial N (+, spin 1), 4.52 eV for N on Mg (2+, spin 1/2), 3.51 eV for Mg on N (+), 3.74 eV for Ge on N (+), 4.16 eV for Sn on N (+), 5.05 eV for N on Ge (+), 5.11 eV for N on Sn (+) and 5.90 eV for N on Mg (+). Where a defect costs more at a greater charge, by these energies it never takes that charge with the Fermi level in the gap. Sn on Mg (2+) has 4 N at 2.06 to 2.10 Å, where Mg had 4 N at 2.05 to 2.10 Å.", "n-type limit: −0.08 eV, counted from the conduction-band bottom into the gap, and so inside the band. Only with the Fermi level there would Mg on Sn (2−) cost nothing. In a gap this wide, the error in that edge leaves it open whether n-type doping is hindered. This is in the same growth.", "In that growth, with the Fermi level at the conduction-band bottom, the formation energies, in the order in which the acceptors would pin it, are 0.16 eV for Mg on Sn (2−), 0.41 eV for Mg on Ge (2−), 1.39 eV for Mg on Sn (−, spin 1/2), 6.14 eV for the Sn vacancy (4−), 1.61 eV for Mg on Ge (−, spin 1/2), 3.49 eV for the Mg vacancy (2−), 7.56 eV for the Ge vacancy (4−), 5.70 eV for the Sn vacancy (3−, spin 1/2), 6.28 eV for interstitial N (3−), 2.45 eV for the N vacancy (−), 9.97 eV for N on Ge (4−, spin 1/2), 7.58 eV for N on Ge (3−), 7.75 eV for N on Sn (3−), 10.60 eV for N on Mg (4−, spin 1/2), 5.35 eV for interstitial N (2−, spin 1/2), 8.29 eV for N on Mg (3−), 3.17 eV for interstitial N (−), 6.40 eV for N on Sn (2−, spin 1/2), 9.73 eV for Sn on N (3−), 7.04 eV for N on Ge (2−, spin 1/2), 7.39 eV for N on Mg (2−, spin 1/2), 4.33 eV for the Mg vacancy (−, spin 1/2), 5.04 eV for Ge on N (−), 6.00 eV for Sn on N (−), 6.47 eV for N on Ge (−), 6.50 eV for N on Sn (−) and 7.06 eV for N on Mg (−). Where a defect costs more at a greater charge, by these energies it never takes that charge with the Fermi level in the gap. For the Ge vacancy (3−) there is only a rough estimate from PBEsol, by which it would pin the Fermi level later. Mg on Sn (2−) has 4 N at 2.06 to 2.10 Å, where Sn had 4 N at 2.05 to 2.09 Å.", "HSE06 often falls short in a gap this wide. DD-RSH-CAM, a hybrid whose exact exchange follows the crystal's screening in r²SCAN, puts the band edges 3.3 eV apart, by our DFT code and without spin–orbit coupling. With its edges in place of HSE06's, the same defects would give a p-type limit of 1.59 eV and an n-type limit of 0.02 eV. In our tests on four oxides and nitrides, published n-type limits lay within about 0.2 eV of DD-RSH-CAM's, and three p-type ones between the two hybrids'.", "N on Ge (3+), N on Ge (2+), N on Sn (3+), Ge on N (7+), Ge on N (6+), Sn on N (7+) and Sn on N (6+) are left out, since each doesn't hold that charge here, and takes electrons from the valence band or from distant atoms. The N vacancy (3−), the N vacancy (2−), N on Mg (5−), N on Ge (5−), N on Sn (5−), N on Sn (4−), Mg on N (−), Ge on N (3−), Ge on N (2−), Ge on Sn (2−), Ge on Sn (−), Sn on N (2−), Sn on Ge (2−) and Sn on Ge (−) are left out, since each doesn't hold that charge here, and gives electrons to the conduction band or to distant atoms. Whether a defect holds a charge was tested only in PBEsol or r²SCAN, so a state that is left out might be held with the Fermi level between r²SCAN's band edge and HSE06's. The n-type limit lies beyond r²SCAN's own band edge, so such a state could pin the Fermi level sooner. A hole or an electron in a wide orbital that is made of a band's own states is taken to move with that band's edge from r²SCAN to HSE06. The formation energies above include that change, which is 0.17 eV for N on Mg (4−, spin 1/2) and 0.33 eV for Sn on N (3−)."]}, "run_times": {"this_property": ["Our DFT code, r²SCAN single point (16 atoms, 48 k-points): 11 s on 4 vCPUs (AMD EPYC).", "Our DFT code, HSE06 single point with band energies (16 atoms, 54 k-points, bands at 2 k-points): 1.7 min on 16 vCPUs (AMD EPYC).", "Our DFT code, r²SCAN single point with band energies (16 atoms, 108 k-points, bands at 4 k-points): 14 s on 4 vCPUs (AMD EPYC).", "Our DFT code, r²SCAN DFPT Γ-point phonons, permittivity and Born charges with their ground state (16 atoms, 72 k-points, further k-points of its own for the field's response): 74 s on 16 vCPUs (AMD EPYC).", "pydefect, finite-size charge corrections, 284 runs: 2 to 4 s each on 4 vCPUs, summing to 11 min.", "Our DFT code, r²SCAN DFPT permittivity and Born charges with their ground state (16 atoms, 72 k-points, further k-points of its own for the field's response): 41 s on 16 vCPUs (AMD EPYC).", "Our DFT code, RPA@r²SCAN dielectric matrix at one q-point with its ground state (16 atoms, 2 k-points, 850 empty bands, 150 eV screening cutoff): 17 s on 16 vCPUs (AMD EPYC).", "Our DFT code, DD-RSH-CAM single point (16 atoms, 54 k-points): 54 s on 16 vCPUs (Intel Xeon Platinum 8375C).", "Our DFT code, DD-RSH-CAM's screened stand-in single point with band energies (16 atoms, 54 k-points, bands at 2 k-points): 91 s on 16 vCPUs (AMD EPYC).", "Its runs, timed or not, include those on the perfect crystal, and any on an element, but not those behind its hull of competing phases."]}}